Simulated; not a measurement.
{"formula": "ZnPdTeO6", "space_group": "P-31c", "property": "Bader charges", "method": {"name": "r²SCAN, with Bader's analysis of the density", "program": "our DFT code", "known_error": "In our tests on over 100 crystals, our DFT code's and VASP's mean charges of an element differed by 0.01 e in the median, and by about 0.3 e at most, in perchlorates, where our DFT code's match a calculation with all the electrons."}, "notes": ["A Bader charge is not an oxidation state: in a salt it's usually smaller, and in an alloy it also counts how the atoms share the space.", "Our own script averages the atoms' charges, and gives any maximum of the density on a bond between two like atoms of a non-metal or metalloid to those atoms.", "The values leave out spin–orbit coupling.", "The remaining notes are on the crystal's structure and ground state.", "The gap of an oxide of Zn, Cd, In or tetravalent Sn in r²SCAN is often half the real one."], "values": {"mean_charges_e": {"Zn": 1.47, "Pd": 1.53, "Te": 3.38, "O": -1.06}, "mean_basin_volumes_Å3": {"Zn": 9.2, "Pd": 10.7, "Te": 8.6, "O": 12.0}}, "structure": {"cell": {"a": 5.09, "c": 8.953}, "sites": [["Zn", "2b", 0, 0, 0], ["Pd", "2c", "1/3", "2/3", 0.25], ["Te", "2d", "2/3", "1/3", 0.25], ["O", "12i", 0.0083, 0.3547, 0.6316]], "relaxed_in": "r²SCAN", "starting_structure": "a calculated one from the Alexandria database"}, "ground_state": {"method": "r²SCAN", "program": "our DFT code", "energy_above_hull_meV_per_atom": 0, "magnetic_order": "none"}, "run_times": {"this_property": ["Our DFT code, r²SCAN single point with Bader charges (18 atoms, 320 k-points): 23 s on 4 vCPUs (AMD EPYC)."]}}